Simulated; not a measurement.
{"formula": "MgVO2", "space_group": "Fd-3m", "property": "phonon spectrum", "method": {"name": "harmonic phonons by finite displacements in r²SCAN+U", "program": "The DFT code for the forces and phonopy 4.13 for the interpolation, with our own scripts for the force constants and sums", "known_error": "In our tests of r²SCAN on magnetic insulators, mostly with a U, the highest optical frequency at Γ, without any longitudinal shift, was typically 1% from the measured one and at worst 35% (17 crystals), and the entropy, which lacks the spins' part, up to 22% too low (4)."}, "notes": ["The force constants are from frozen waves at 4 distinct wavevectors, on a superlattice that is at least 12 Å across.", "Its magnetic state has less symmetry than its space group, as has any distortion that comes with it, which can split modes, and where it makes two kinds of one named point, the softer is listed.", "The LO–TO splitting is from Born charges and ε∞ found by perturbation theory with PBEsol+U, on the crystal as relaxed in PBEsol+U, with a U of 2.4 eV on V, so the longitudinal modes and the highest frequency are less sure than the rest.", "The optical frequencies at Γ are without the shift of the longitudinal modes.", "The sums over the modes are given whether or not the crystal survives to each temperature, and leave out anharmonicity, thermal expansion and the spins' part.", "An instability between the calculated wavevectors could be missed, as could a weak one to a uniform strain.", "The Debye temperature is that of a Debye spectrum with the same mean frequency, and can lie far from the usual one, which rests on the sound waves.", "The dispersion's lines are in the reciprocal axes of the conventional cell, and run from Γ up to the wave that doubles the primitive cell. A point with * is interpolated, which is least sure for the lowest branches, and can make a real mode imaginary. At ζ = 0 the longitudinal modes have their shift for that direction. The moments make some equivalent directions unlike. Each line is only one of those, and its indices don't say which.", "The remaining notes are on the crystal's structure and ground state.", "In our tests on oxides, the gap in r²SCAN with a U missed measured ones by 0.5 eV on average, and was about as often too wide as too narrow.", "r²SCAN+U can choose the wrong magnetic order, or give one to a crystal that really has none."], "caution": "The crystal's structure or ground state is in some doubt; see the notes after the results.", "structure": {"origin_choice": 2, "cell": {"a": 8.526}, "sites": [["Mg", "16c", 0, 0, 0], ["V", "16d", 0.5, 0.5, 0.5], ["O", "32e", 0.2459, 0.2459, 0.2459]], "relaxed_in": "r²SCAN+U (U = 1 eV on V)", "starting_structure": "a calculated one from the Open Quantum Materials Database"}, "values": {"has_imaginary_modes": false, "highest_frequency_cm-1": 640, "optical_frequencies_at_gamma_cm-1": [188, 228, 228, 237, 237, 237, 245, 265, 271, 274, 274, 277, 277, 278, 289, 362, 368, 389, 390, 390, 395, 396, 396, 405, 408, 431, 435, 435, 437, 452, 454, 454, 455, 455, 458, 473, 473, 479, 482, 484, 541, 548, 548, 551, 575], "highest_longitudinal_frequency_at_gamma_cm-1": 640, "frequencies_at_zone_boundary_cm-1": {"X": [146, 163, 178, 180, 223, 223, 229, 250, 250, 256, 262, 262, 265, 271, 317, 317, 323, 324, 324, 328, 376, 377, 396, 398, 398, 407, 407, 408, 435, 435, 437, 438, 440, 447, 454, 460, 463, 463, 467, 475, 481, 481, 534, 549, 549, 554, 577, 577], "L": [154, 157, 177, 182, 210, 213, 232, 236, 245, 256, 258, 263, 273, 274, 276, 317, 317, 317, 325, 355, 361, 385, 387, 396, 398, 409, 410, 414, 415, 419, 428, 429, 436, 445, 451, 459, 463, 464, 466, 485, 509, 511, 522, 527, 541, 545, 616, 631]}, "dispersion_cm-1": {"(ζ, 0, 0)": {"ζ = 0": [0, 0, 0, 188, 228, 228, 237, 237, 237, 245, 265, 271, 274, 276, 277, 278, 278, 289, 362, 368, 389, 390, 394, 395, 396, 400, 405, 408, 431, 435, 437, 437, 452, 454, 454, 455, 458, 471, 473, 479, 482, 484, 541, 548, 548, 551, 575, 640], "ζ = 1/2*": [93, 94, 164, 188, 215, 232, 234, 243, 244, 245, 261, 268, 269, 281, 283, 289, 295, 297, 352, 371, 393, 394, 396, 401, 402, 404, 409, 410, 416, 417, 427, 435, 439, 444, 454, 457, 459, 465, 475, 481, 487, 488, 527, 550, 554, 562, 577, 622], "ζ = 1": [149, 161, 165, 179, 219, 232, 232, 243, 249, 261, 262, 262, 280, 286, 316, 317, 324, 327, 328, 331, 372, 372, 395, 396, 397, 400, 405, 411, 427, 433, 435, 438, 438, 447, 451, 459, 461, 462, 468, 481, 485, 488, 536, 537, 547, 553, 576, 586]}, "(ζ, ζ, 0)": {"ζ = 0": [0, 0, 0, 188, 228, 228, 237, 237, 237, 245, 265, 271, 274, 276, 277, 278, 278, 289, 362, 368, 389, 390, 394, 395, 396, 400, 405, 408, 431, 435, 437, 437, 452, 454, 454, 455, 458, 471, 473, 479, 482, 484, 541, 548, 548, 551, 575, 640], "ζ = 1/2*": [130, 148, 196, 201, 209, 212, 231, 234, 238, 244, 260, 265, 278, 281, 285, 289, 305, 334, 345, 370, 371, 374, 388, 393, 405, 408, 413, 415, 417, 419, 421, 434, 440, 443, 449, 453, 461, 465, 474, 485, 490, 509, 523, 533, 534, 581, 588, 623], "ζ = 1": [146, 163, 178, 180, 223, 223, 229, 250, 250, 256, 262, 262, 265, 271, 317, 317, 323, 324, 324, 328, 376, 377, 396, 398, 398, 407, 407, 408, 435, 435, 437, 438, 440, 447, 454, 460, 463, 463, 467, 475, 481, 481, 534, 549, 549, 554, 577, 577]}, "(ζ, ζ, ζ)": {"ζ = 0": [0, 0, 0, 189, 228, 228, 237, 237, 237, 245, 265, 271, 274, 275, 277, 277, 278, 289, 362, 368, 389, 390, 394, 395, 396, 398, 405, 408, 434, 435, 437, 442, 452, 454, 454, 455, 458, 471, 473, 479, 482, 484, 541, 548, 548, 551, 575, 636], "ζ = 1/4*": [89, 91, 137, 193, 218, 228, 233, 234, 246, 249, 258, 262, 268, 275, 282, 289, 291, 294, 360, 366, 390, 393, 394, 396, 399, 401, 406, 413, 415, 426, 427, 437, 442, 448, 451, 458, 464, 468, 470, 480, 488, 490, 528, 542, 545, 562, 592, 636], "ζ = 1/2": [154, 157, 177, 182, 210, 213, 232, 236, 245, 256, 258, 263, 273, 274, 276, 317, 317, 317, 325, 355, 361, 385, 387, 396, 398, 409, 410, 414, 415, 419, 428, 429, 436, 445, 451, 459, 463, 464, 466, 485, 509, 511, 522, 527, 541, 545, 616, 631]}}, "density_of_states": {"bin_width_cm-1": 40, "percent_of_modes": [0, 0, 1, 3, 4, 9, 12, 7, 5, 10, 16, 15, 6, 6, 4, 2]}, "mean_frequency_cm-1": 374, "mean_frequency_by_element_cm-1": {"Mg": 342, "V": 268, "O": 442}, "debye_temperature_of_the_mean_frequency_K": 717, "widest_gap_cm-1": 0, "zero_point_energy_meV_per_atom": 69.5, "vibrational_free_energy_meV_per_atom": {"50 K": 69, "100 K": 69, "200 K": 64, "298 K": 52, "600 K": -21, "1000 K": -173}, "vibrational_entropy_J_per_K_mol_atoms": {"50 K": 0.2, "100 K": 1.9, "200 K": 8.5, "298 K": 15.2, "600 K": 30.2, "1000 K": 42.3}, "isochoric_heat_capacity_J_per_K_mol_atoms": {"50 K": 0.8, "100 K": 5.0, "200 K": 14.2, "298 K": 18.9, "600 K": 23.2, "1000 K": 24.3}, "isochoric_specific_heat_at_298_K_J_per_g_K": 0.707, "mean_on_site_force_constant_N_per_m": {"Mg": 179, "V": 244, "O": 193}, "rms_displacement_along_one_axis_at_298_K_Å": {"Mg": 0.064, "V": 0.057, "O": 0.065}, "rms_displacement_along_one_axis_at_0_K_Å": {"Mg": 0.047, "V": 0.037, "O": 0.051}}, "ground_state": {"method": "r²SCAN+U", "program": "dft", "energy_above_hull_meV_per_atom": 3, "magnetic_order": "antiferromagnetic"}, "notes_on_the_results": {"notes": ["The zone's boundary is listed only where a wave doubles the cell. The softest mode there has 67% of its kinetic energy on V, 22% on O and 11% on Mg, and moves the atoms mostly across the wavevector. V moves furthest.", "The spectrum has no gap wider than 6 cm⁻¹.", "The forces are those of its calculated antiferromagnetic order at 0 K.", "The remaining notes are on the crystal's structure and ground state.", "The lowest calculated mixture of competing phases rests on the fitted energy of V, with which that metal's compounds are usually off by 0.1 eV for each of its atoms, and seldom by over 0.3. Alloys and other metal-rich compounds of V are left out in r²SCAN+U, and one of them might lower the mixture.", "In its magnetic order, a distortion shifts atoms by up to 0.03 Å, which is averaged out in the structure that is given."]}, "run_times": {"this_property": ["r²SCAN+U single point, 58 runs (spin-polarised): from 21 s (32 atoms, 108 k-points) to 1.9 min (64 atoms, 54 k-points) on 16 vCPUs, summing to 58 min.", "PBEsol+U single point, 2 runs (32 atoms, spin-polarised): 18 s (36 k-points) and 34 s (108 k-points) on 4 vCPUs (AMD EPYC).", "PBEsol+U relaxation (32 atoms, 36 k-points, spin-polarised, 7 steps): 12 s on 16 vCPUs (AMD EPYC).", "PBEsol+U single point with band energies, 2 runs (32 atoms, 108 k-points, spin-polarised): 22 s (bands at 22 k-points) and 35 s (bands at 64 k-points) on 16 vCPUs (AMD EPYC).", "PBEsol+U DFPT permittivity and Born charges with their ground state (32 atoms, 64 k-points, further k-points of its own for the field's response, spin-polarised): 53 s on 16 vCPUs (AMD EPYC).", "phonopy, phonon spectrum and thermal properties from given force constants (16 atoms): 17 s on 4 vCPUs (Intel Xeon).", "phonopy, phonon density of states from given force constants (16 atoms): 8 s on 4 vCPUs (Intel Xeon).", "phonopy, phonon dispersion from given force constants (16 atoms): 1 s on 4 vCPUs (Intel Xeon).", "Together these used 16 vCPU-hours."]}}